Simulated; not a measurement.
{"material": "Rh(001) on NaTaO₃(120) (orthorhombic perovskite structure)", "family": "metal films on oxides and halides", "design": {"metal": "Rh(001)", "substrate": "NaTaO3(120)"}, "interface": "Rh(001) on NaTaO₃(120) (orthorhombic perovskite structure)", "metal_structure": "fcc", "model": "A clean film on a clean face, at 0 K. It is strained to a common cell with at least six of its atoms to a layer, and never to a smaller one or a multiple of that, even where the two lattices match, so it usually meets the face at many different sites. The work of adhesion is the work to part them, or twice the metal's surface energy if that is less. The contact angle follows from it by the Young–Dupré equation.", "method": "r²SCAN+rVV10 with PAW at 450 eV, in the DFT code. The learned potential PET-MAD searched for the face's reconstruction and the film's placing, and DFT relaxed the lowest that it found, with the ceramic's lower half held and the film's outer layers rigid. There is no dipole correction. Each material's crystal and surface energy, and an insulator's band edges, were calculated once beforehand, and aren't among this design's timed runs.", "check_against_measurements": {"summary": "The work of adhesion was compared with published wetting, mostly read at second hand (Harding 1970, Ogino 1973, Li 1992, Gladkikh 2015, and others). Nearly all is of liquid drops, whose works were divided by 0.78, the median ratio of the liquids' measured tensions to the calculated surface energies. On 46 pairs, changes were 0.73 J/m² off, against 0.84 for predicting none, but changes of substrate alone were no better than predicting none, and Fe, Co and Ni on silica came out about 1 J/m² too low. So the least change is supported only for a change of metal. A single contact angle, fitted to all pairs, does better, at 0.60. Pairs that reacted in the laboratory were left out, though some are allowed here, such as Ti on MgO. The angle was not scored, and the height and the barrier are unchecked. Three pairs that were found later, on Y₂O₃ and BaTiO₃, were missed by 0.4 to 0.6 J/m², and leave those figures nearly as they are. Only 16 of the listed crystals were compared, so the rest are unchecked, as are films of Sb, Bi and compounds.", "properties": {"work of adhesion": {"bar": "missed, with an error in a change of 0.73 J/m² where at most 0.45 was allowed, and 73% of signs right where 80% were needed", "least_change_taken_as_resolved": "0.8 J/m²"}}, "failed": {"a work of adhesion's change between two substrates": "an error in a change of 0.68 J/m², against a bar of 0.45 and 0.60 for predicting no change"}}, "warnings": ["A barrier below about 1 eV may be no barrier at all, since r²SCAN's Fermi level stops near its own conduction edge, which lies up to 0.8 eV below HSE06's.", "There is no Hubbard U, and no spin unless the metal is a magnet, so electrons that pass to the oxide's cations are poorly described."], "work_of_adhesion_J_per_m2": 1.29, "work_to_part_J_per_m2": 1.29, "work_to_part_before_sides_relax_J_per_m2": 2.31, "work_to_part_by_PET_MAD_J_per_m2": 0.67, "given_back_as_sides_relax_J_per_m2": {"film": 0.08, "ceramic": 0.94}, "contact_angle_degrees": 126, "metal_surface_energy_J_per_m2": 3.08, "ceramic_surface_energy_mean_of_both_faces_J_per_m2": 1.39, "first_layer_above_highest_ceramic_atom_angstrom": 1.43, "first_layer_to_nearest_ceramic_atom": {"Rh–O": {"least_angstrom": 2.05, "mean_angstrom": 2.51, "film_atoms": 10, "film_atoms_near_the_least": 6, "near_means_within_angstrom": 0.35}, "Rh–Na": {"least_angstrom": 2.7, "mean_angstrom": 3.5, "film_atoms": 10, "film_atoms_near_the_least": 3, "near_means_within_angstrom": 0.35}, "Rh–Ta": {"least_angstrom": 2.54, "mean_angstrom": 3.4, "film_atoms": 10, "film_atoms_near_the_least": 3, "near_means_within_angstrom": 0.35}}, "in_the_top_angstrom_of_a_cell_of_the_bare_face": "2 O and 2 Na", "area_angstrom2": 73.1, "film_principal_strains": [0.0145, 0.0048], "angle_as_laid_between_film_shortest_in_plane_bond_and_face_shortest_repeat_degrees": 0.0, "k_mesh": [5, 2, 1], "electron_barrier_with_HSE06_edges_eV": 0.59, "ceramic_HSE06_gap_on_its_mesh_eV": 4.28, "barrier_range_over_the_middle_atoms_eV": 0.67, "barrier_definition": "The bulk's HSE06 conduction edge, lined up on the electrostatic potential at the slab's middle atoms, less the slab's r²SCAN+rVV10 Fermi level. The range is the span of those atoms' line-ups. That span is between single sites of a thin, relaxed slab, and isn't the mean's error. In 173 test designs the innermost atoms alone moved the mean by at most about 0.25 eV.", "bulk_HSE06_and_r2SCAN_edges_seconds_on_16_CPUs": 293, "crystals": ["NaTaO₃ is indexed in Pnma, with a = 5.504 Å, b = 7.742 Å, c = 5.435 Å, as DFT relaxed it. It started from the Crystallography Open Database's entry 2310716, which PET-MAD relaxed first."], "structure_relaxed_by_PET_MAD": {"cell_angstrom": [[0.0, 5.435, 0.0], [-13.458, 0.0, 0.0], [0.0, 0.0, 28.049]], "elements": ["O", "O", "Na", "O", "Ta", "Ta", "O", "Na", "O", "O", "O", "O", "Na", "O", "Ta", "Ta", "O", "Na", "O", "O", "O", "O", "Na", "O", "Ta", "Ta", "O", "Na", "O", "O", "O", "O", "Na", "O", "Ta", "Ta", "O", "Na", "O", "O", "O", "O", "Na", "O", "Ta", "Ta", "O", "Na", "O", "O", "O", "O", "Na", "O", "Ta", "Ta", "O", "Na", "O", "O", "Rh", "Rh", "Rh", "Rh", "Rh", "Rh", "Rh", "Rh", "Rh", "Rh", "Rh", "Rh", "Rh", "Rh", "Rh", "Rh", "Rh", "Rh", "Rh", "Rh", "Rh", "Rh", "Rh", "Rh", "Rh", "Rh", "Rh", "Rh", "Rh", "Rh", "Rh", "Rh", "Rh", "Rh", "Rh", "Rh", "Rh", "Rh", "Rh", "Rh"], "positions_angstrom": [[-0.742, 2.778, 5.554], [-7.505, 2.394, 5.5], [-2.934, 2.764, 6.199], [-9.87, 4.863, 6.743], [-6.6, 2.755, 6.979], [-13.196, 2.761, 7.012], [-3.122, 0.544, 6.775], [-9.676, 2.643, 6.118], [-5.266, 4.085, 6.868], [-11.685, 1.618, 7.057], [-12.685, 4.512, 7.476], [-5.806, 1.216, 7.7], [-1.227, 0.015, 8.257], [-7.878, 3.179, 8.258], [-4.254, 5.406, 8.034], [-10.954, 5.404, 8.044], [-0.876, 2.278, 8.396], [-7.748, 0.028, 8.475], [-3.192, 3.898, 8.657], [-9.702, 1.158, 8.953], [-10.445, 3.878, 9.247], [-3.39, 1.219, 9.373], [-12.334, 2.703, 10.043], [-5.603, 4.974, 9.793], [-2.276, 2.718, 9.986], [-9.039, 2.717, 9.982], [-12.241, 0.422, 9.888], [-5.39, 2.648, 10.107], [-1.087, 4.294, 10.298], [-7.465, 1.576, 10.545], [-8.151, 4.305, 10.807], [-1.119, 1.56, 11.053], [-10.213, 5.393, 11.326], [-3.419, 3.136, 11.408], [-13.356, 0.006, 11.32], [-6.622, 5.419, 11.33], [-9.999, 2.344, 11.552], [-3.273, 5.444, 11.379], [-12.264, 3.953, 12.028], [-5.221, 1.15, 12.192], [-5.934, 3.863, 12.42], [-12.314, 1.213, 12.564], [-7.944, 2.773, 13.07], [-1.122, 4.99, 13.011], [-11.274, 2.683, 13.254], [-4.54, 2.725, 13.173], [-7.712, 0.459, 13.153], [-0.83, 2.727, 13.129], [-10.061, 4.298, 13.597], [-2.802, 1.744, 13.684], [-3.685, 4.412, 13.861], [-9.956, 1.645, 14.227], [-5.765, 5.399, 14.388], [-12.402, 2.986, 14.7], [-8.931, 0.015, 14.548], [-2.273, 0.115, 14.395], [-5.232, 2.363, 14.833], [-12.3, -0.153, 14.366], [-7.644, 4.191, 15.303], [-0.713, 0.417, 15.506], [-12.811, 5.665, 17.026], [-10.171, 5.636, 16.986], [-7.505, 5.667, 16.896], [-4.78, 5.616, 17.034], [-15.642, 5.624, 16.972], [-12.831, 8.388, 16.826], [-10.161, 8.374, 16.965], [-7.516, 8.312, 16.892], [-4.801, 8.329, 16.838], [-15.575, 8.363, 16.941], [-14.201, 7.043, 18.784], [-11.53, 7.03, 18.791], [-8.817, 7.007, 18.767], [-6.179, 6.995, 18.732], [-3.463, 7.008, 18.79], [-14.2, 4.247, 18.783], [-11.54, 4.278, 18.773], [-8.84, 4.27, 18.794], [-6.127, 4.244, 18.782], [-3.462, 4.234, 18.746], [-12.868, 5.634, 20.655], [-10.176, 5.634, 20.655], [-7.485, 5.634, 20.655], [-4.793, 5.634, 20.655], [-15.559, 5.634, 20.655], [-12.868, 8.352, 20.655], [-10.176, 8.352, 20.655], [-7.485, 8.352, 20.655], [-4.793, 8.352, 20.655], [-15.559, 8.352, 20.655], [-14.214, 6.993, 22.549], [-11.522, 6.993, 22.549], [-8.83, 6.993, 22.549], [-6.139, 6.993, 22.549], [-3.447, 6.993, 22.549], [-14.214, 4.276, 22.549], [-11.522, 4.276, 22.549], [-8.83, 4.276, 22.549], [-6.139, 4.276, 22.549], [-3.447, 4.276, 22.549]]}, "structure_relaxed_by_DFT": {"cell_angstrom": [[0.0, 5.435, 0.0], [-13.458, 0.0, 0.0], [0.0, 0.0, 28.049]], "elements": ["O", "O", "Na", "O", "Ta", "Ta", "O", "Na", "O", "O", "O", "O", "Na", "O", "Ta", "Ta", "O", "Na", "O", "O", "O", "O", "Na", "O", "Ta", "Ta", "O", "Na", "O", "O", "O", "O", "Na", "O", "Ta", "Ta", "O", "Na", "O", "O", "O", "O", "Na", "O", "Ta", "Ta", "O", "Na", "O", "O", "O", "O", "Na", "O", "Ta", "Ta", "O", "Na", "O", "O", "Rh", "Rh", "Rh", "Rh", "Rh", "Rh", "Rh", "Rh", "Rh", "Rh", "Rh", "Rh", "Rh", "Rh", "Rh", "Rh", "Rh", "Rh", "Rh", "Rh", "Rh", "Rh", "Rh", "Rh", "Rh", "Rh", "Rh", "Rh", "Rh", "Rh", "Rh", "Rh", "Rh", "Rh", "Rh", "Rh", "Rh", "Rh", "Rh", "Rh"], "positions_angstrom": [[-0.742, 2.778, 5.554], [-7.505, 2.394, 5.5], [-2.934, 2.764, 6.199], [-9.87, 4.863, 6.743], [-6.6, 2.755, 6.979], [-13.196, 2.761, 7.012], [-3.122, 0.544, 6.775], [-9.676, 2.643, 6.118], [-5.266, 4.085, 6.868], [-11.685, 1.618, 7.057], [-12.685, 4.512, 7.476], [-5.806, 1.216, 7.7], [-1.227, 0.015, 8.257], [-7.878, 3.179, 8.258], [-4.254, 5.406, 8.034], [-10.954, 5.404, 8.044], [-0.876, 2.278, 8.396], [-7.748, 0.028, 8.475], [-3.192, 3.898, 8.657], [-9.702, 1.158, 8.953], [-10.445, 3.878, 9.247], [-3.39, 1.219, 9.373], [-12.334, 2.703, 10.043], [-5.603, 4.974, 9.793], [-2.276, 2.718, 9.986], [-9.039, 2.717, 9.982], [-12.241, 0.422, 9.888], [-5.39, 2.648, 10.107], [-1.087, 4.294, 10.298], [-7.465, 1.576, 10.545], [-8.168, 4.31, 10.785], [-1.121, 1.564, 11.048], [-10.223, 5.395, 11.32], [-3.428, 3.15, 11.383], [-13.354, -0.001, 11.325], [-6.633, 5.419, 11.337], [-10.007, 2.33, 11.532], [-3.269, 5.449, 11.402], [-12.262, 3.944, 11.993], [-5.215, 1.137, 12.169], [-5.949, 3.845, 12.386], [-12.297, 1.207, 12.546], [-7.924, 2.773, 13.11], [-1.093, 4.986, 13.003], [-11.257, 2.683, 13.232], [-4.538, 2.724, 13.148], [-7.716, 0.455, 13.126], [-0.827, 2.705, 13.145], [-10.095, 4.336, 13.548], [-2.826, 1.72, 13.641], [-3.681, 4.412, 13.792], [-9.91, 1.705, 14.197], [-5.77, 5.38, 14.353], [-12.399, 2.979, 14.662], [-8.964, 0.021, 14.534], [-2.279, 0.105, 14.379], [-5.254, 2.399, 14.796], [-12.325, -0.178, 14.313], [-7.646, 4.195, 15.238], [-0.691, 0.511, 15.438], [-12.789, 5.662, 16.946], [-10.166, 5.624, 16.905], [-7.48, 5.671, 16.832], [-4.777, 5.618, 16.972], [-15.619, 5.637, 16.912], [-12.845, 8.394, 16.759], [-10.173, 8.352, 16.891], [-7.511, 8.292, 16.816], [-4.787, 8.317, 16.794], [-15.572, 8.385, 16.903], [-14.192, 7.043, 18.718], [-11.531, 7.02, 18.738], [-8.82, 7.003, 18.71], [-6.163, 6.994, 18.682], [-3.453, 7.006, 18.736], [-14.196, 4.24, 18.724], [-11.539, 4.257, 18.715], [-8.84, 4.256, 18.721], [-6.126, 4.246, 18.717], [-3.449, 4.247, 18.698], [-12.864, 5.63, 20.592], [-10.173, 5.63, 20.592], [-7.481, 5.63, 20.592], [-4.79, 5.63, 20.592], [-15.556, 5.63, 20.592], [-12.864, 8.347, 20.592], [-10.173, 8.347, 20.592], [-7.481, 8.347, 20.592], [-4.79, 8.347, 20.592], [-15.556, 8.347, 20.592], [-14.21, 6.989, 22.486], [-11.519, 6.989, 22.486], [-8.827, 6.989, 22.486], [-6.135, 6.989, 22.486], [-3.444, 6.989, 22.486], [-14.21, 4.271, 22.486], [-11.519, 4.271, 22.486], [-8.827, 4.271, 22.486], [-6.135, 4.271, 22.486], [-3.444, 4.271, 22.486]]}, "run_times": ["search of a film's placings with PET-MAD (100 atoms): 147 s on 16 vCPUs (AMD EPYC).", "r²SCAN+rVV10 relaxation of a slab, 5 runs (40 to 100 atoms): 22 to 380 s each on 16 vCPUs (AMD EPYC).", "r²SCAN+rVV10 levels of a slab (100 atoms): 82 s on 16 vCPUs (AMD EPYC)."]}